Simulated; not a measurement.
{"formula": "Rb3KBr4", "space_group": "Cmmm", "property": "band gap", "method": {"name": "HSE06, without phonons or spin–orbit coupling, but for the values that name the coupling", "program": "dft"}, "notes": ["The change that spin–orbit coupling makes to the gap is from HSE06 made self-consistent with it."], "structure": {"cell": {"a": 9.585, "b": 13.547, "c": 4.787}, "sites": [["Rb", "2a", 0, 0, 0], ["Rb", "4f", 0.25, 0.25, 0.5], ["K", "2b", 0.5, 0, 0], ["Br", "4h", 0.2584, 0, 0.5], ["Br", "4i", 0, 0.2544, 0]], "relaxed_in": "r²SCAN+rVV10", "starting_structure": "a calculated one from the Alexandria database"}, "values": {"band_gap_eV": 5.55, "gap_type": "direct", "valence_top_at": "Γ", "conduction_bottom_at": "Γ", "least_direct_gap_eV": 5.55, "band_gap_with_spin_orbit_eV": 5.37, "least_direct_gap_with_spin_orbit_eV": 5.37}, "ground_state": {"method": "r²SCAN+rVV10", "program": "dft", "energy_above_hull_meV_per_atom": 6, "band_gap_eV": 4.89, "magnetic_order": "none"}, "notes_on_the_results": {"on_the_method": {"known_error": "In our tests on ten ionic halides to which it gave 4 to 6 eV, HSE06 was 1.1 to 2.6 eV narrower than the measured band gap."}}, "run_times": {"this_property": ["HSE06 single point with band energies, 2 runs (8 atoms): 6 s (16 k-points, bands at 1 k-point) and 9 s (12 k-points, bands at 4 k-points) on 16 vCPUs (AMD EPYC).", "r²SCAN+SOC single point with band energies (8 atoms, 16 k-points, with a search for the band edges over many further k-points): 6 s on 16 vCPUs (AMD EPYC).", "HSE06+SOC single point (8 atoms, 12 k-points): 21 s on 16 vCPUs (AMD EPYC).", "r²SCAN single point, 2 runs (8 atoms): 6 s (32 k-points) and 8 s (120 k-points) on 4 vCPUs (AMD EPYC).", "r²SCAN single point with band energies, 2 runs (8 atoms, 32 k-points): 6 s (bands at 4 k-points) and 10 s (bands at 64 k-points) on 4 vCPUs (AMD EPYC).", "Together these used 13 vCPU-minutes."]}}